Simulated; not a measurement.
{"material": "Ti₃Ga on H-terminated diamond(001)", "family": "contacts to diamond", "design": {"semiconductor": "diamond", "face": "(001)", "contact": "Ti3Ga", "termination": "H"}, "name": "Ti₃Ga on H-terminated diamond(001)", "semiconductor": "diamond", "semiconductor_face": "(001)", "contact": "Ti3Ga", "contact_structure": "relaxed from COD 1523233", "contact_space_group": "P6_3/mmc", "spin": "none, so any magnetic order is left out", "terminating_element": "H", "segregated_element": null, "method": "Periodic cells of alternating semiconductor and contact, each with two interfaces and its own orientation of the contact, which takes the strain. The learned potential PET-MAD chose each cell's endings and arrangement. Our DFT code then relaxed all but the semiconductor's middle in r²SCAN (PAW, 480 eV). A barrier joins r²SCAN's Fermi level to the bulk's HSE06 band edges through the electrostatic potential in that middle, with spin–orbit coupling in the valence edge. It and the interface energy are means of the cell's two interfaces. The interface energy is against the bulk semiconductor and the strained contact, whose strain energy is the learned potential's, at the chemical potentials given, which are in the middle of any range that is left free, and against the pure element for any added atoms. That with no reservoir has each cell at the potentials that favour it least, of those that the two crystals allow. A relaxation has settled once its forces are under 0.12 eV/Å and the next step promises under 0.03 eV, or once they are under 0.35 eV/Å and two steps have gained under 0.03 eV.", "check_against_measurements": {"summary": "This method failed its comparison with measurements on such contacts. Against published hole barriers of 38 contacts on bare or terminated diamond, it was 0.62 eV off (root mean square), and 0.31 eV too high on average. The difference between two contacts or terminations was 0.66 eV off, which ties with the 0.67 eV of predicting none. Compounds and interface energies are unchecked. That comparison came before terminated faces were made to keep their order, and a rerun of most of those cases was no better. The calculated gap is 5.30 eV, against a measured 5.47 (as quoted by Baumann and Nemanich, Journal of Applied Physics 83, 2072, 1998). So these values are this method's, and aren't known to be a real contact's.", "properties": {}}, "notes": ["with one cell, the barrier is that of the arrangement found, and another search could give a different one", "every interface is clean and at 0 K; the search lets the outer 3 to 4 Å of each crystal mix, which for a reactive metal can take up most or all of the contact, as that may be only 11 Å thick", "the search is short and can miss the lowest arrangement, and the barriers have no image lowering or band bending", "the k-mesh is shifted to leave out the zone's centre, so states at a band's very edge aren't sampled; a negative barrier means that the Fermi level lies in the band, and its size is rough", "VASP supplied the band edges' small steps from the k-mesh to the true extrema, and the spin–orbit shift", "each face has one terminating atom for each of its outer atoms, and the search favoured arrangements that keep that layer on it under the contact"], "electron_barrier_eV": 4.5, "hole_barrier_eV": 0.8, "hse06_band_gap_eV": 5.3, "interface_energy_J_per_m2": 1.93, "interface_energy_with_no_reservoir_J_per_m2": 2.13, "values_are": "means over the cells", "cells_without_a_result": 0, "barrier_standard_error_eV": 0.14, "barrier_standard_error_is": "from the 0.14 eV by which such a contact's cells usually scatter", "chemical_potentials_against_the_elements_eV": {"C": 0.0, "Ti": -0.24, "Ga": -0.72}, "cells": [{"contact_face": "(10-11)", "contact_strains_percent": [3.9, -4.5], "area_angstrom2": 38.0, "formula": "C120H12Ga10Ti26", "electron_barrier_eV": 4.5, "hole_barrier_eV": 0.8, "interface_energy_J_per_m2": 1.93, "k_mesh": [6, 4, 1], "largest_force_eV_per_angstrom": 0.24, "relaxation_settled": true, "thickest_mixed_layer_angstrom": 0.0, "contact_atoms": 36, "contact_atoms_over_3.6_angstrom_from_the_semiconductors": 35, "structure_from_the_learned_potential": {"lattice_angstrom": [[2.518, 5.035, 0.0], [-5.035, 5.035, 0.0], [-0.396, -2.86, 38.24]], "species": ["Ti", "Ti", "Ti", "Ti", "Ga", "Ti", "Ga", "Ti", "H", "H", "H", "H", "H", "H", "C", "C", "C", "C", "C", "C", "C", "C", "C", "C", "C", "C", "C", "C", "C", "C", "C", "C", "C", "C", "C", "C", "C", "C", "C", "C", "C", "C", "C", "C", "C", "C", "C", "C", "C", "C", "C", "C", "C", "C", "C", "C", "C", "C", "C", "C", "C", "C", "C", "C", "C", "C", "C", "C", "C", "C", "C", "C", "C", "C", "C", "C", "C", "C", "C", "C", "C", "C", "C", "C", "C", "C", "C", "C", "C", "C", "C", "C", "C", "C", "C", "C", "C", "C", "C", "C", "C", "C", "C", "C", "C", "C", "C", "C", "C", "C", "C", "C", "C", "C", "C", "C", "C", "C", "C", "C", "C", "C", "C", "C", "C", "C", "C", "C", "C", "C", "C", "C", "C", "C", "H", "H", "H", "H", "H", "H", "Ti", "Ga", "Ti", "Ga", "Ti", "Ti", "Ti", "Ti", "Ti", "Ga", "Ga", "Ti", "Ti", "Ti", "Ti", "Ti", "Ti", "Ga", "Ga", "Ti", "Ti", "Ti", "Ti", "Ti", "Ti", "Ga", "Ga", "Ti"], "cartesian_positions_angstrom": [[-2.3, 2.371, -13.833], [-1.1, 4.962, -13.834], [-2.455, 8.274, -13.231], [-3.777, 5.83, -13.241], [1.237, 5.42, -12.22], [-0.122, 3.018, -12.169], [-2.656, 3.92, -11.733], [-1.263, 6.348, -11.587], [-1.263, 2.492, -8.944], [-3.781, 5.054, -8.949], [1.255, 2.506, -8.942], [1.26, 5.047, -8.939], [-1.256, 7.563, -8.931], [-1.273, 5.023, -8.928], [-1.258, 2.063, -7.936], [1.256, 5.48, -7.936], [-3.781, 5.484, -7.944], [-3.778, 7.102, -7.94], [-1.266, 7.101, -7.933], [-1.263, 5.484, -7.931], [-0.0, 2.426, -7.129], [0.001, 0.094, -7.128], [-0.002, 7.452, -7.127], [-2.523, 7.459, -7.123], [-0.004, 5.124, -7.128], [-2.526, 5.13, -7.125], [-0.006, 3.774, -6.311], [-2.52, 8.813, -6.315], [-2.525, 3.772, -6.318], [0.007, 6.287, -6.138], [-0.0, 1.261, -6.141], [-2.515, 6.294, -6.134], [-1.268, 3.773, -5.388], [1.257, 3.773, -5.386], [-1.263, 8.816, -5.388], [1.263, 6.294, -5.287], [-1.252, 6.294, -5.29], [-3.778, 6.293, -5.291], [-1.258, 2.526, -4.447], [1.26, 5.024, -4.447], [-3.777, 5.026, -4.448], [-1.259, 5.024, -4.451], [-1.258, 7.564, -4.453], [1.258, 2.524, -4.445], [0.0, 0.0, -3.561], [0.0, 2.518, -3.561], [0.0, 5.036, -3.561], [0.0, 7.553, -3.561], [-2.518, 5.036, -3.561], [-2.518, 7.553, -3.561], [0.0, 1.259, -2.67], [0.0, 3.777, -2.67], [0.0, 6.294, -2.67], [-2.518, 3.777, -2.67], [-2.518, 6.294, -2.67], [-2.518, 8.812, -2.67], [-1.259, 8.812, -1.78], [-3.777, 6.294, -1.78], [1.259, 3.777, -1.78], [-1.259, 1.259, -1.78], [-1.259, 3.777, -1.78], [-1.259, 6.294, -1.78], [-3.777, 5.036, -0.89], [-3.777, 7.553, -0.89], [1.259, 5.036, -0.89], [-1.259, 2.518, -0.89], [-1.259, 5.036, -0.89], [-1.259, 7.553, -0.89], [0.0, 7.553, 0.0], [-2.518, 5.036, 0.0], [-2.518, 7.553, 0.0], [0.0, 0.0, 0.0], [0.0, 2.518, 0.0], [0.0, 5.036, 0.0], [-2.518, 3.777, 0.89], [-2.518, 6.294, 0.89], [-2.518, 8.812, 0.89], [0.0, 1.259, 0.89], [0.0, 3.777, 0.89], [0.0, 6.294, 0.89], [-1.259, 1.259, 1.78], [-1.259, 3.777, 1.78], [-1.259, 6.294, 1.78], [-1.259, 8.812, 1.78], [-3.777, 6.294, 1.78], [1.259, 3.777, 1.78], [-1.259, 2.518, 2.67], [-1.259, 5.036, 2.67], [-1.259, 7.553, 2.67], [-3.777, 5.036, 2.67], [-3.777, 7.553, 2.67], [1.259, 5.036, 2.67], [0.0, 0.0, 3.561], [0.0, 2.518, 3.561], [0.0, 5.036, 3.561], [-2.518, 2.518, 3.561], [-2.518, 5.036, 3.561], [-2.518, 7.553, 3.561], [-0.002, 6.307, 4.449], [-2.527, 8.797, 4.451], [-0.008, 3.764, 4.452], [-2.526, 6.308, 4.451], [-2.524, 3.764, 4.45], [-0.005, 1.274, 4.45], [-1.261, 6.304, 5.338], [-1.267, 3.763, 5.34], [-1.267, 8.797, 5.34], [-1.265, 1.27, 5.34], [1.25, 3.759, 5.34], [-3.782, 6.303, 5.342], [-1.265, 5.034, 6.182], [1.251, 5.032, 6.179], [-3.784, 5.033, 6.183], [-1.262, 7.549, 6.282], [-1.256, 2.516, 6.28], [1.261, 2.514, 6.283], [-0.006, 5.039, 7.03], [-2.525, 5.028, 7.03], [2.509, 5.033, 7.032], [-2.517, 2.516, 7.201], [-2.518, 7.551, 7.21], [0.002, 2.518, 7.208], [-2.519, 6.197, 8.017], [-2.526, 3.866, 8.023], [0.001, 1.164, 8.018], [-0.005, 6.202, 8.02], [-0.002, 3.873, 8.018], [-2.517, 8.903, 8.022], [-1.263, 5.844, 8.833], [-3.781, 4.224, 8.84], [-1.262, 4.23, 8.824], [-3.778, 5.842, 8.832], [1.257, 5.842, 8.826], [1.259, 4.227, 8.827], [-3.785, 3.786, 9.844], [-1.27, 6.272, 9.839], [-3.771, 6.273, 9.836], [-1.245, 1.256, 9.829], [-1.253, 3.802, 9.83], [1.257, 3.778, 9.828], [0.904, 5.317, 12.545], [-0.215, 2.698, 12.68], [-2.751, 3.618, 13.119], [-1.592, 6.257, 13.158], [-4.13, 5.839, 14.194], [-2.928, 8.426, 14.193], [-0.576, 4.264, 14.775], [-1.773, 1.674, 14.794], [-1.951, 6.475, 15.882], [-3.131, 3.889, 15.896], [0.578, 2.436, 16.485], [1.903, 4.898, 16.562], [-0.778, 4.632, 17.613], [-1.969, 2.094, 17.633], [-3.46, 5.473, 18.155], [-2.122, 7.979, 18.201], [0.235, 2.669, 19.252], [1.544, 5.137, 19.321], [-2.294, 3.679, 19.868], [-0.988, 6.147, 19.937], [-3.666, 5.87, 20.987], [-2.329, 8.376, 21.034], [-1.303, 1.684, 21.559], [0.027, 4.179, 21.573], [-2.657, 3.922, 22.625], [-1.326, 6.379, 22.706], [2.382, 4.925, 23.296], [1.2, 2.336, 23.306]]}, "structure_relaxed_in_r2scan": {"lattice_angstrom": [[2.518, 5.035, 0.0], [-5.035, 5.035, 0.0], [-0.337, -2.848, 38.063]], "species": ["Ti", "Ti", "Ti", "Ti", "Ga", "Ti", "Ga", "Ti", "H", "H", "H", "H", "H", "H", "C", "C", "C", "C", "C", "C", "C", "C", "C", "C", "C", "C", "C", "C", "C", "C", "C", "C", "C", "C", "C", "C", "C", "C", "C", "C", "C", "C", "C", "C", "C", "C", "C", "C", "C", "C", "C", "C", "C", "C", "C", "C", "C", "C", "C", "C", "C", "C", "C", "C", "C", "C", "C", "C", "C", "C", "C", "C", "C", "C", "C", "C", "C", "C", "C", "C", "C", "C", "C", "C", "C", "C", "C", "C", "C", "C", "C", "C", "C", "C", "C", "C", "C", "C", "C", "C", "C", "C", "C", "C", "C", "C", "C", "C", "C", "C", "C", "C", "C", "C", "C", "C", "C", "C", "C", "C", "C", "C", "C", "C", "C", "C", "C", "C", "C", "C", "C", "C", "C", "C", "H", "H", "H", "H", "H", "H", "Ti", "Ga", "Ti", "Ga", "Ti", "Ti", "Ti", "Ti", "Ti", "Ga", "Ga", "Ti", "Ti", "Ti", "Ti", "Ti", "Ti", "Ga", "Ga", "Ti", "Ti", "Ti", "Ti", "Ti", "Ti", "Ga", "Ga", "Ti"], "cartesian_positions_angstrom": [[-2.272, 2.352, -13.685], [-1.144, 4.963, -13.681], [-2.467, 8.212, -13.154], [-3.836, 5.832, -13.177], [1.197, 5.341, -12.139], [-0.133, 2.948, -12.017], [-2.66, 3.944, -11.646], [-1.212, 6.378, -11.445], [-1.269, 2.486, -8.953], [-3.784, 5.068, -8.947], [1.263, 2.496, -8.947], [1.255, 5.06, -8.954], [-1.255, 7.553, -8.94], [-1.262, 5.032, -8.94], [-1.261, 2.064, -7.94], [1.257, 5.478, -7.942], [-3.782, 5.486, -7.936], [-3.779, 7.106, -7.937], [-1.262, 7.105, -7.935], [-1.26, 5.479, -7.935], [-0.005, 2.429, -7.133], [-0.003, 0.09, -7.131], [-0.001, 7.464, -7.132], [-2.52, 7.466, -7.13], [-0.0, 5.12, -7.134], [-2.523, 5.125, -7.132], [-0.006, 3.774, -6.323], [-2.519, 8.814, -6.323], [-2.52, 3.778, -6.322], [0.001, 6.291, -6.142], [-0.002, 1.259, -6.143], [-2.521, 6.295, -6.139], [-1.262, 3.773, -5.393], [1.256, 3.777, -5.395], [-1.262, 8.815, -5.395], [1.261, 6.297, -5.291], [-1.26, 6.293, -5.293], [-3.781, 6.292, -5.291], [-1.259, 2.526, -4.445], [1.26, 5.028, -4.447], [-3.777, 5.026, -4.446], [-1.259, 5.024, -4.449], [-1.257, 7.565, -4.451], [1.258, 2.525, -4.448], [0.0, 0.0, -3.561], [0.0, 2.518, -3.561], [0.0, 5.036, -3.561], [0.0, 7.553, -3.561], [-2.518, 5.036, -3.561], [-2.518, 7.553, -3.561], [0.0, 1.259, -2.67], [0.0, 3.777, -2.67], [0.0, 6.294, -2.67], [-2.518, 3.777, -2.67], [-2.518, 6.294, -2.67], [-2.518, 8.812, -2.67], [-1.259, 8.812, -1.78], [-3.777, 6.294, -1.78], [1.259, 3.777, -1.78], [-1.259, 1.259, -1.78], [-1.259, 3.777, -1.78], [-1.259, 6.294, -1.78], [-3.777, 5.036, -0.89], [-3.777, 7.553, -0.89], [1.259, 5.036, -0.89], [-1.259, 2.518, -0.89], [-1.259, 5.036, -0.89], [-1.259, 7.553, -0.89], [0.0, 7.553, 0.0], [-2.518, 5.036, 0.0], [-2.518, 7.553, 0.0], [0.0, 0.0, 0.0], [0.0, 2.518, 0.0], [0.0, 5.036, 0.0], [-2.518, 3.777, 0.89], [-2.518, 6.294, 0.89], [-2.518, 8.812, 0.89], [0.0, 1.259, 0.89], [0.0, 3.777, 0.89], [0.0, 6.294, 0.89], [-1.259, 1.259, 1.78], [-1.259, 3.777, 1.78], [-1.259, 6.294, 1.78], [-1.259, 8.812, 1.78], [-3.777, 6.294, 1.78], [1.259, 3.777, 1.78], [-1.259, 2.518, 2.67], [-1.259, 5.036, 2.67], [-1.259, 7.553, 2.67], [-3.777, 5.036, 2.67], [-3.777, 7.553, 2.67], [1.259, 5.036, 2.67], [0.0, 0.0, 3.561], [0.0, 2.518, 3.561], [0.0, 5.036, 3.561], [-2.518, 2.518, 3.561], [-2.518, 5.036, 3.561], [-2.518, 7.553, 3.561], [0.0, 6.306, 4.45], [-2.523, 8.798, 4.452], [-0.004, 3.764, 4.451], [-2.521, 6.308, 4.452], [-2.524, 3.764, 4.453], [-0.003, 1.274, 4.452], [-1.26, 6.305, 5.339], [-1.263, 3.759, 5.339], [-1.266, 8.798, 5.341], [-1.26, 1.269, 5.341], [1.254, 3.761, 5.34], [-3.78, 6.309, 5.342], [-1.262, 5.032, 6.179], [1.256, 5.033, 6.179], [-3.779, 5.035, 6.18], [-1.26, 7.552, 6.286], [-1.258, 2.514, 6.288], [1.26, 2.52, 6.29], [-0.002, 5.033, 7.029], [-2.52, 5.036, 7.03], [2.513, 5.036, 7.029], [-2.519, 2.518, 7.214], [-2.516, 7.554, 7.216], [-0.0, 2.517, 7.214], [-2.52, 6.205, 8.024], [-2.517, 3.867, 8.026], [-0.0, 1.17, 8.024], [-0.001, 6.202, 8.024], [0.001, 3.864, 8.023], [-2.522, 8.903, 8.026], [-1.261, 5.844, 8.829], [-3.779, 4.229, 8.831], [-1.257, 4.224, 8.829], [-3.777, 5.851, 8.838], [1.259, 5.848, 8.831], [1.255, 4.226, 8.836], [-3.784, 3.803, 9.842], [-1.262, 6.262, 9.842], [-3.775, 6.266, 9.85], [-1.251, 1.252, 9.84], [-1.254, 3.803, 9.842], [1.257, 3.786, 9.842], [0.853, 5.269, 12.437], [-0.222, 2.666, 12.633], [-2.753, 3.664, 13.007], [-1.56, 6.304, 13.132], [-4.08, 5.815, 14.172], [-2.93, 8.474, 14.149], [-0.608, 4.257, 14.675], [-1.737, 1.645, 14.672], [-1.924, 6.468, 15.848], [-3.107, 3.868, 15.824], [0.596, 2.446, 16.402], [1.94, 4.91, 16.496], [-0.744, 4.62, 17.566], [-1.937, 2.08, 17.574], [-3.428, 5.478, 18.095], [-2.092, 7.986, 18.122], [0.266, 2.657, 19.181], [1.563, 5.129, 19.25], [-2.266, 3.672, 19.811], [-0.969, 6.144, 19.88], [-3.646, 5.85, 20.938], [-2.31, 8.358, 20.965], [-1.282, 1.685, 21.487], [0.041, 4.181, 21.494], [-2.642, 3.889, 22.563], [-1.298, 6.354, 22.657], [2.406, 4.931, 23.235], [1.224, 2.332, 23.211]]}}], "notes_on_the_results": {"notes": ["the search could add or remove atoms at the chemical potentials given, as if from a reservoir, and the interface energy includes what that gained; had the two crystals been their only source, with pure elements left over, the same cells would give 2.13 J/m², or less if those elements reacted in turn"]}, "run_times": ["structure search with the learned potential PET-MAD (168 atoms): 1,035 s on 16 vCPUs (AMD EPYC).", "r²SCAN relaxation in our DFT code (168 atoms): 534 s on 16 vCPUs (Intel Xeon).", "r²SCAN single point in our DFT code (168 atoms): 923 s on 16 vCPUs (Intel Xeon)."]}